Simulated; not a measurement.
{"what": "The passage of one Au atom through monolayer 1H-MoTe₂ with no defect.", "series": ["Metals through monolayer 1H-MoTe₂ with no defect (the metal changes)", "Au through openings in monolayer 1H-MoTe₂ (the opening changes)", "Au through sheets with no defect (the sheet changes)"], "method": "Plane-wave PAW DFT in our DFT code, with a smooth cutoff about 450 eV, Gaussian smearing of 0.01 eV, a dipole correction and a search for lower electronic states at each minimum and top. Structures, and every value that names no other method, are from r²SCAN+rVV10 on Γ alone, at its own lattice constant. The values of HSE06+rVV10, rev-vdW-DF2, RPBE are single points at those structures, and not their own minima or saddles. HSE06's rVV10 has our DFT code's own fitted damping. RPBE has no dispersion. Each value under energies includes the change that r²SCAN+rVV10 gave on a Γ-centred 3×3 k-mesh. The periodic cell is neutral, with one guest, and the sheet free-standing, with no substrate, metal film or field. Energies are static, with no zero-point or thermal terms, and with collinear spin and no spin–orbit coupling.", "search": "The learned potential PET-MAD-S 1.6 proposed the structures: it dropped the atom on up to ten spots of each face (or of one, where they're alike) and put it at 16 random places in the sheet, all within 2.6 Å of the cell's middle, and relaxed 6 ways through, of which 3 had their minima relaxed in DFT. The minima and tops given here were then relaxed in r²SCAN+rVV10, with every atom free and the cell fixed, the tops by a climbing elastic band. The atom was also dropped on any of the usual sites that those lacked in r²SCAN+rVV10 itself. The path is the lowest over all those hops, which may be joined through copies by symmetry. Hops that looked far lower than the highest weren't climbed. No path was tried on which the atom stays behind in place of one of the sheet's, so a lower route may exist.", "lab_check": "The barriers are unchecked, as we found no measured one for a metal's passage through a known opening. Against related measurements, mostly on supported sheets or bulk crystals, r²SCAN+rVV10 missed two of our marks. Taking a top under the free atom's energy plus 0.3 eV as passable, it gave 4 of 5 reported outcomes (3 of them inferred with DFT's help), but not the only one that was blocked, Au at bilayer silica. For K on graphene it gave a binding 46% (0.46 eV) stronger, and a height just over 7% lower, than those on graphite, against marks of 25% and 7%. It met our marks on 6 bond lengths in graphene's holes (1.2% off on average; 4 are EXAFS fits of N-doped carbon powders) and on adatoms' sites and magnetism (5 of 6 right, but not Co's site).", "known_errors": "The search can miss a lower path or minimum. A second one, with other random starts and twice the effort, moved 5 of 58 random cases' barriers by over 0.1 eV: one down by 0.4 eV (53%), and four up by 8 to 14%. Another learned potential led DFT to a barrier over 0.1 eV lower in 2 of 27 (by 4 to 5%), and to such a deeper minimum in 1 of 28 (by 7% of its binding). Cells about twice as large moved 10 barriers by 0.05 eV on average (1.5% of their mean, but 45% of the smallest), and their binding energies by up to 7%, though the cases that depend most on the k-mesh weren't among them. In 4 cases VASP, on the same structures, differed by up to 0.02 eV in the barrier (at most 8%) and up to 0.13 eV in the binding energy (29% of that one).", "definitions": "A minimum counts if the guest has pulled none of the sheet's atoms from its place, or else only where no other was found. A landing is the lowest such one that an atom dropped from that side relaxed into, which can lie within the sheet, or at which the proposed paths stopped at over 2.3 Å from the middle on that side, if the way from there has the same top. A barrier is the path's top over that landing, so it leaves out the energy to get away again afterwards. The binding energy is the free atom's and the empty sheet's, less that of the deepest minimum that counts, which needn't lie on the path. A height is over the sheet's middle plane, as that lies about the atom. The solid metal is fcc Au.", "empty_sheet": {"cell": "Mo21Te42", "unstrained_lattice_constant_A": 3.54, "faces_are_alike": true, "widest_straight_channel_radius_to_the_nuclei_A": 2.04, "cell_moment_muB": {"r²SCAN+rVV10": 0.0, "HSE06+rVV10": 0.0, "rev-vdW-DF2": 0.0, "RPBE": 0.0}, "highest_filled_and_lowest_empty_level_from_the_upper_vacuum_eV": {"r²SCAN+rVV10": [-5.07, -3.9], "HSE06+rVV10": [-5.31, -3.77]}}, "free_atom_moment_muB": {"r²SCAN+rVV10": 1.0, "HSE06+rVV10": 1.0, "rev-vdW-DF2": 1.0, "RPBE": 1.0}, "energies": {"barrier_from_above_eV": {"r²SCAN+rVV10": 1.95, "HSE06+rVV10": 1.73, "rev-vdW-DF2": 2.25, "RPBE": 2.45}, "binding_energy_eV": {"r²SCAN+rVV10": 1.39, "HSE06+rVV10": 1.25, "rev-vdW-DF2": 1.26, "RPBE": 0.64}, "top_over_the_free_atom_eV": {"r²SCAN+rVV10": 0.56, "HSE06+rVV10": 0.48, "rev-vdW-DF2": 0.98, "RPBE": 1.81}, "deepest_minimum_over_the_solid_metal_eV": {"r²SCAN+rVV10": 2.42}, "top_over_the_solid_metal_eV": {"r²SCAN+rVV10": 4.37}}, "agreement": {"barrier_from_above": "The 4 functionals span 0.72 eV (37% of r²SCAN+rVV10's value), and agree on the sign.", "binding_energy": "The 4 functionals span 0.75 eV (54% of r²SCAN+rVV10's value), and agree on the sign.", "top_over_the_free_atom": "The 4 functionals span 1.33 eV (238% of r²SCAN+rVV10's value), and agree on the sign."}, "rates": {"about": "log₁₀ of the passages a second of an atom at the upper landing, by Arrhenius's law with an assumed, and not calculated, attempt frequency of 10¹³ per second. It leaves out getting away on the far side, and the atom's leaving by easier ways.", "at_100_C": {"r²SCAN+rVV10": -13.3, "HSE06+rVV10": -10.4, "rev-vdW-DF2": -17.4, "RPBE": -20.1, "spread_in_decades": 9.7}, "at_400_C": {"r²SCAN+rVV10": -1.6, "HSE06+rVV10": 0.0, "rev-vdW-DF2": -3.8, "RPBE": -5.3, "spread_in_decades": 5.4}}, "landing_from_above": {"height_A": 3.78, "nearest_neighbours_A": {"Te": [2.86, 2.86, 2.86]}, "guest_hirshfeld_moment_muB": 0.37, "guest_bader_charge_e": -0.23, "largest_move_of_a_sheet_atom_A": 0.03, "cell_moment_muB": {"r²SCAN+rVV10": 1.0, "HSE06+rVV10": 1.0, "rev-vdW-DF2": 1.0, "RPBE": 1.0}, "highest_filled_and_lowest_empty_level_from_the_upper_vacuum_eV": {"r²SCAN+rVV10": [-4.78, -4.37], "HSE06+rVV10": [-4.87, -4.17]}}, "top_of_the_path": {"height_A": 2.22, "nearest_neighbours_A": {"Te": [2.52, 2.62, 2.64], "Mo": [2.77]}, "guest_hirshfeld_moment_muB": 0.1, "guest_bader_charge_e": -0.39, "sheet_bonds_opened": ["Mo–Te from 2.72 to 4.53 Å"], "sheet_bonds_made": ["Mo–Mo from 3.54 to 2.85 Å"], "largest_move_of_a_sheet_atom_A": 1.07, "cell_moment_muB": {"r²SCAN+rVV10": 1.0, "HSE06+rVV10": 1.0, "rev-vdW-DF2": 1.0, "RPBE": 1.0}, "highest_filled_and_lowest_empty_level_from_the_upper_vacuum_eV": {"r²SCAN+rVV10": [-4.83, -4.47], "HSE06+rVV10": [-5.15, -4.37]}, "energy_of_bending_the_sheet_alone_eV": 4.09}, "path": {"about": "From above to below, in r²SCAN+rVV10, without the finer mesh. Energies count from the landing from above, and the images' include the smearing's entropy.", "steps": [{"minimum_eV": 0.0, "height_A": 3.78, "nearest_neighbours_A": {"Te": [2.86, 2.86, 2.86]}}, {"hop": "climbed", "top_eV": 1.86, "images_height_A": [3.78, 3.89, 3.52, 2.66, 2.22, 1.56, 0.83, 0.51, -0.0], "images_eV": [0.0, 0.12, 0.21, 1.12, 1.86, 1.35, 1.1, 0.75, 0.76], "images_cell_moment_muB": [1.0, 1.0, 1.0, 1.0, 1.0, 1.0, 1.0, 1.0, 1.0]}, {"minimum_eV": 0.76, "height_A": -0.0, "nearest_neighbours_A": {"Te": [2.66, 2.66, 2.74, 2.74], "Mo": [2.67, 2.75, 2.78]}}, {"hop": "a copy of another by symmetry", "top_eV": 1.86, "images_height_A": [0.0, -0.51, -0.83, -1.56, -2.22, -2.66, -3.52, -3.89, -3.78], "images_eV": [0.76, 0.75, 1.1, 1.35, 1.86, 1.12, 0.21, 0.12, 0.0], "images_cell_moment_muB": [1.0, 1.0, 1.0, 1.0, 1.0, 1.0, 1.0, 1.0, 1.0]}, {"minimum_eV": 0.0, "height_A": -3.78, "nearest_neighbours_A": {"Te": [2.86, 2.86, 2.86]}}], "higher_paths_tops_eV": [1.93, 2.56]}, "structures": {"about": "Cartesian positions in Å, from r²SCAN+rVV10, of the guest and of 24 of the sheet's atoms about its way.", "cell": [[15.928, 3.065, 0.0], [-10.619, 12.261, 0.0], [0.0, 0.0, 18.0]], "empty": ["Mo 0.00 2.04 0.00", "Te 1.77 1.02 1.80", "Te 1.77 1.02 -1.80", "Te 0.00 4.09 1.80", "Te 0.00 4.09 -1.80", "Mo 5.31 -1.02 0.00", "Mo 3.54 2.04 0.00", "Te 5.31 1.02 1.80", "Te 5.31 1.02 -1.80", "Te -3.54 -2.04 1.80", "Te -3.54 -2.04 -1.80", "Mo 0.00 -4.09 0.00", "Te 1.77 -5.11 1.80", "Te 1.77 -5.11 -1.80", "Mo -1.77 -1.02 0.00", "Te 0.00 -2.04 1.80", "Te 0.00 -2.04 -1.80", "Mo -3.54 2.04 0.00", "Te -1.77 1.02 1.80", "Te -1.77 1.02 -1.80", "Mo 3.54 -4.09 0.00", "Mo 1.77 -1.02 0.00", "Te 3.54 -2.04 1.80", "Te 3.54 -2.04 -1.80"], "landing_from_above": ["Au 0.00 0.00 3.80", "Mo 0.00 2.04 0.03", "Te 1.79 1.03 1.81", "Te 1.77 1.02 -1.78", "Te 0.00 4.09 1.81", "Te 0.00 4.07 -1.79", "Mo 5.30 -1.02 0.01", "Mo 3.56 2.06 -0.02", "Te 5.32 1.03 1.79", "Te 5.32 1.02 -1.81", "Te -3.54 -2.05 1.81", "Te -3.53 -2.04 -1.79", "Mo 0.00 -4.12 -0.02", "Te 1.77 -5.12 1.79", "Te 1.78 -5.11 -1.81", "Mo -1.77 -1.02 0.03", "Te 0.00 -2.06 1.81", "Te 0.00 -2.04 -1.78", "Mo -3.56 2.06 -0.02", "Te -1.79 1.03 1.81", "Te -1.77 1.02 -1.78", "Mo 3.53 -4.08 0.00", "Mo 1.77 -1.02 0.03", "Te 3.54 -2.05 1.81", "Te 3.53 -2.03 -1.79"], "top_of_the_path": ["Au 1.79 -0.77 2.40", "Mo -0.07 2.16 0.23", "Te 1.77 1.75 2.36", "Te 1.77 0.65 -1.09", "Te -0.08 4.28 1.89", "Te 0.04 4.01 -1.75", "Mo 5.40 -1.02 0.01", "Mo 3.61 2.19 0.24", "Te 5.36 1.00 1.89", "Te 5.21 1.07 -1.71", "Te -3.68 -2.08 1.75", "Te -3.61 -2.03 -1.82", "Mo -0.26 -4.10 -0.07", "Te 1.78 -4.94 1.60", "Te 1.77 -4.97 -1.78", "Mo -1.88 -1.02 0.01", "Te -0.36 -2.20 1.90", "Te -0.18 -2.08 -1.89", "Mo -3.53 2.02 0.00", "Te -1.84 0.99 1.88", "Te -1.68 1.04 -1.72", "Mo 3.81 -4.10 -0.09", "Mo 1.79 -2.09 -0.03", "Te 3.92 -2.23 1.92", "Te 3.72 -2.08 -1.91"]}, "run_times": ["relaxation with r²SCAN+rVV10 in our DFT code (3 atoms): 9 s on 8 vCPUs (AMD EPYC).", "starting structures, relaxed by the learned potential PET-MAD-S 1.6 (63 atoms): 33 s on 4 vCPUs (AMD EPYC).", "r²SCAN+rVV10 relaxations in our DFT code, with searches for lower electronic states, 12 runs (63 to 64 atoms): 117 to 1,076 s each on 16 vCPUs (AMD EPYC, Intel Xeon).", "a search for resting places and paths, by the learned potential PET-MAD-S 1.6 (64 atoms): 915 s on 8 vCPUs (AMD EPYC).", "r²SCAN+rVV10 climbing elastic band in our DFT code, with a search for lower electronic states at its top, 8 runs (64 atoms): 1,038 to 3,014 s each on 16 vCPUs (AMD EPYC, Intel Xeon).", "single points in our DFT code, with searches for lower electronic states, by r²SCAN+rVV10, rev-vdW-DF2, RPBE, 4 runs (1 to 64 atoms): 32 to 1,579 s each on 16 vCPUs (AMD EPYC, Intel Xeon).", "HSE06+rVV10 single point in our DFT code, started from r²SCAN+rVV10's, with searches for lower electronic states, 4 runs (1 to 64 atoms): 14 to 58 s each on one H200.", "single points in our DFT code, with searches for lower electronic states, by r²SCAN+rVV10 (63 atoms): 319 s on 16 vCPUs (AMD EPYC).", "r²SCAN+rVV10 relaxation of the solid metal in our DFT code (1 atoms): 7 s on 8 vCPUs (AMD EPYC)."]}